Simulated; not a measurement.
{"formula": "Si2NCl5", "space_group": "P2_1/c", "property": "spin–orbit splittings at the band edges", "method": {"name": "r²SCAN with spin–orbit coupling", "program": "dft", "known_error": "In our tests on 11 semiconductors with no atom heavier than tellurium, r²SCAN's split-off energies were typically 5% under the measured ones (in Carrier and Wei, arXiv:cond-mat/0403409), while its gaps are usually too narrow, and its spin splittings have had only one test against measurement (Sakano et al., arXiv:1205.3005)."}, "notes": ["The bands, and so the gap, were made self-consistent with spin–orbit coupling, with no atom moved.", "The crystal has an inversion, which with time reversal keeps every level twofold, so no band's spins are split.", "Coordinates of k are in the reciprocal axes of the conventional cell.", "The remaining notes are on the crystal's structure and ground state.", "In a crystal of molecules, the gap in r²SCAN+rVV10 was typically 35 to 45% narrower than by G₀W₀ in our tests."], "structure": {"cell": {"a": 6.342, "b": 12.579, "c": 11.019, "beta": 111.6}, "sites": [["Si", "4e", 0.0678, 0.0908, 0.4919], ["Si", "4e", 0.2939, 0.5043, 0.2731], ["N", "4e", 0.1375, 0.5071, 0.1108], ["Cl", "4e", 0.05, 0.7257, 0.9561], ["Cl", "4e", 0.0977, 0.0289, 0.8778], ["Cl", "4e", 0.3133, 0.1307, 0.4242], ["Cl", "4e", 0.4422, 0.6475, 0.3317], ["Cl", "4e", 0.469, 0.611, 0.6939]], "relaxed_in": "r²SCAN+rVV10", "starting_structure": "a measured one from the Crystallography Open Database"}, "values": {"r²SCAN_gap_without_the_coupling_eV": 5.92, "r²SCAN_gap_with_the_coupling_eV": 5.92, "valence_top_at": "near k = (0.17, 0, −0.4)", "conduction_bottom_at": "Γ", "valence_spin_splitting_meV": 0, "valence_spin_splitting_coefficient_α_eV_Å": 0, "conduction_spin_splitting_meV": 0, "conduction_spin_splitting_coefficient_α_eV_Å": 0}, "ground_state": {"method": "r²SCAN+rVV10", "program": "dft", "energy_above_hull_meV_per_atom": 30, "magnetic_order": "none"}, "notes_on_the_results": {"notes": ["Without the coupling, neither edge is a threefold level that lies clear of the other bands, so no split-off energy is given.", "The remaining notes are on the crystal's structure and ground state.", "Its volume ends 7% smaller than in the measured structure from which it began. The calculation leaves out thermal and zero-point expansion."]}, "run_times": {"this_property": ["r²SCAN single point (32 atoms, 12 k-points): 26 s on 4 vCPUs (Intel Xeon).", "r²SCAN single point (32 atoms, 63 k-points): 11 s on 16 vCPUs (AMD EPYC).", "r²SCAN single point with band energies, 2 runs (32 atoms, 12 k-points): 10 s (bands at 15 k-points) and 20 s (bands at 49 k-points) on 16 vCPUs (AMD EPYC).", "r²SCAN+SOC single point with band energies (32 atoms, 12 k-points, with a search for the band edges): 29 min on 16 vCPUs (AMD EPYC).", "Together these used 7.9 vCPU-hours."]}}